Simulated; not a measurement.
{"formula": "Hf2RuPt", "space_group": "Cmcm", "property": "relaxed structure and formation energy", "method": {"name": "r²SCAN", "program": "dft", "known_error": "On alloys and other crystals with few anions or none in our tests, it missed measured formation enthalpies by 0.05 eV per atom and volumes by 1.5% on average. Its competing phases and elements may have used any of our builds. Put on one zero, their energies agreed within 0.13 meV per atom in nine of ten, but about one magnetic run in fifty ended in another state."}, "notes": ["A learned potential took the relaxation's first steps, and DFT finished it. No distortion of lower symmetry was looked for, except any that an order of spins or orbitals brings, so the crystal may be unstable against one.", "The values with spin–orbit coupling rest on a further run, with no atom moved. All the others leave it out.", "The hull is built from a list of measured and predicted phases of these elements, in the same method. Most of those were relaxed by a learned potential and then loosely by DFT, which in a few left the potential's cell as it was.", "In our tests the cohesive energies of 22 transition metals missed by 0.4 eV per atom on average, and a compound carries its elements' errors in proportion.", "The states at the Fermi level are averaged over about 0.1 eV.", "A label such as Hf1 counts that element's sites, in the structure's order.", "The formation energy is relative to hcp Hf, hcp Ru and fcc Pt.", "Our list of phases has no other structure of this formula, so none was compared."], "structure": {"cell": {"a": 3.298, "b": 19.64, "c": 4.418}, "sites": [["Hf", "4c", 0, 0.0573, 0.25], ["Hf", "4c", 0, 0.8091, 0.25], ["Ru", "4c", 0, 0.4404, 0.25], ["Pt", "4c", 0, 0.6689, 0.25]], "relaxed_in": "r²SCAN", "before_relaxation": {"source": "a calculated one from the Alexandria database", "space_group": "Cmcm", "cell": {"a": 3.301, "b": 19.674, "c": 4.454}, "sites": [["Hf", "4c", 0, 0.0573, 0.25], ["Hf", "4c", 0, 0.8091, 0.25], ["Ru", "4c", 0, 0.4402, 0.25], ["Pt", "4c", 0, 0.6693, 0.25]]}}, "values": {"formation_energy_eV_per_atom": -0.99, "energy_above_hull_meV_per_atom": 52, "cohesive_energy_eV_per_atom": 7.17, "band_gap_eV": 0.0, "states_at_fermi_level_per_eV_per_atom": 0.28, "unenhanced_sommerfeld_coefficient_mJ_per_K2_per_mol_of_atoms": 0.66, "density_g_per_cm3": 15.16, "volume_Å3_per_atom": 17.89, "magnetic_order": "none", "formation_energy_with_spin_orbit_eV_per_atom": -0.995, "band_gap_with_spin_orbit_eV": 0.0, "states_at_fermi_level_with_spin_orbit_per_eV_per_atom": 0.28, "dimensions_of_bonding": 3, "is_polar": false, "nearest_neighbours_Å": {"Hf–Pt": 2.74, "Hf–Ru": 2.76}, "neighbours": {"Hf1": "2 Pt at 2.74 Å, 6 Ru (4 at 2.76 and 2 at 2.83 Å) and 6 Hf (2 at 3.15, 2 at 3.30 and 2 at 3.43 Å)", "Hf2": "5 Pt (1 at 2.75 and 4 at 2.79 Å), 2 Ru at 3.06 Å and 8 Hf (2 at 3.30, 2 at 3.43 and 4 at 3.60 Å)", "Ru": "8 Hf (4 at 2.76, 2 at 2.83 and 2 at 3.06 Å), 2 Pt at 3.08 Å and 4 Ru (2 at 3.22 and 2 at 3.30 Å)", "Pt": "7 Hf (2 at 2.74, 1 at 2.75 and 4 at 2.79 Å) and 2 Ru at 3.08 Å"}, "shortest_distances_of_other_pairs_Å": {"Pt–Pt": 3.3}, "lowest_mixture_of_other_formulas": [{"formula": "HfPt", "space_group": "Cmcm", "share_of_atoms": 0.5, "formation_energy_eV_per_atom": -1.221, "structure_is_from": "the Materials Project"}, {"formula": "HfRu", "space_group": "Pm-3m", "share_of_atoms": 0.5, "formation_energy_eV_per_atom": -0.864, "structure_is_from": "the Materials Project"}], "energy_above_that_mixture_meV_per_atom": 52}, "notes_on_the_results": {"notes": ["No lower state came from starting with parallel spins.", "Its electrons could fill whole bands, but these overlap the next by at least 1.54 eV."]}, "run_times": {"relaxation_and_ground_state": ["The learned potential PET-MAD, first guess at the structure, which DFT may not use (8 atoms): 19 s on 4 vCPUs (AMD EPYC).", "r²SCAN single point, 5 runs (8 atoms): from 14 s (336 k-points, light settings) to 31 s (640 k-points) on 4 vCPUs (AMD EPYC), summing to 2.0 min.", "r²SCAN relaxation, 2 runs (8 atoms): 12 s (336 k-points, 6 steps) and 14 s (640 k-points, 5 steps) on 16 vCPUs (AMD EPYC).", "r²SCAN single point with band energies (8 atoms, 384 k-points, bands at 281 k-points): 13 s on 16 vCPUs (AMD EPYC).", "r²SCAN single point with density of states (8 atoms, 189 k-points, 1,512-point k-mesh for the density of states): 11 s on 16 vCPUs (AMD EPYC).", "r²SCAN+SOC single point with density of states (8 atoms, 189 k-points, 1,512-point k-mesh for the density of states): 42 s on 16 vCPUs (AMD EPYC).", "Together these used 34 vCPU-minutes."]}}